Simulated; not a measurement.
{"material": "amorphous SiO₂/largely crystalline HfO₂ with an oxide layer of 50% Pb and 50% Sr", "family": "dipole layers between amorphous silica and largely crystalline hafnia", "design": {"dopant": "Sr", "codopant": "Pb", "share": 50}, "added_cations_1e14_per_cm2": {"Pb": 3.63, "Sr": 3.63}, "method": "Learned potentials made this structure. NEP89 quenched the two films, and PET-MAD relaxed them, and then, with every mass set to 25 u, melted the middle of the stack at 5000 K, held it at 3200 K for 4.5 ps, cooled it to 1400 K in 9 ps and then to 100 K, and relaxed it. r²SCAN at 500 eV (PAW, Γ point, dipole correction) then relaxed it for up to 12 steps, towards 0.12 eV/Å. Atoms tagged 0 stayed where the potentials put them, and those tagged 2 moved as one body. The undoped stacks' and crystalline oxides' values were calculated beforehand in the DFT code, with the same PAW files. A threshold shift is the vacuum step of a blank, which is the same stack with a layer of HfO₂, less this stack's.", "check_against_measurements": "This method missed its check: for six elements, differences between mean shifts were 0.32 V off, where 0.25 was allowed and predicting no change gives 0.44. That supports a large change's direction, and not its size. The other quantities are unchecked. No measured shift was compared for Pb. Measured with Sr alone, in other stacks: the most negative of five caps of unknown dose (Kirsch et al., Applied Physics Letters, 2008), whose shifts were 0.25 to 0.6 V in size (Sivasubramani et al., VLSI Symposium 2007).", "limits": "There is no silicon channel, gate metal or fixed charge, and the layer was put at the interface by hand. The potentials have no explicit long-range electrostatics. PET-MAD's energies favour large dipoles more than r²SCAN's do, so it probably exaggerates differences between layers. The slab's free faces can set its gap. The melt's height is fixed by an assumed volume for each oxide, which the added thickness mostly repeats.", "note": "This is one small glass. Its step scatters from glass to glass by 0.6 to 1.2 V, depending on the layer, so only the mean of many is a prediction. A state's shares are as the DFT code divides it among the atoms, and another division would give other shares.", "zero_of_the_shifts": "The blank only adds HfO₂ to HfO₂, which should shift nothing, yet its vacuum step lies 0.26 ± 0.05 V from that of the stack with no layer, for an unknown cause. So the zero of these shifts is unsure by about that much, and those from the blank were mostly more negative than the measured ones.", "threshold_shift_of_all_cells_V": {"mean": -1.064, "standard_error": 0.081, "cells": 126, "mean_from_the_stack_with_no_layer": -0.791}, "r2SCAN": {"vacuum_step_hafnia_less_silica_eV": 0.229, "slab_gap_eV": 3.414, "highest_filled_state_shares": {"O": 0.96, "Si": 0.0, "Hf": 0.04, "Sr": 0.0, "Pb": 0.0}, "lowest_empty_state_shares": {"O": 0.39, "Si": 0.03, "Hf": 0.02, "Sr": 0.01, "Pb": 0.55}, "threshold_shift_V": -1.113, "largest_force_left_eV_per_angstrom": 0.661, "dopants": {"Pb": {"effective_coordination_number": 3.06, "oxygen_bond_angstrom": 2.307, "share_of_its_oxygens_on_Si": 0.36, "share_of_its_oxygens_on_Hf": 0.64}, "Sr": {"effective_coordination_number": 4.63, "oxygen_bond_angstrom": 2.532, "share_of_its_oxygens_on_Si": 0.21, "share_of_its_oxygens_on_Hf": 0.89}}, "Si_O_Si_bridges": 44, "oxygens_on_one_Si": 8, "O_O_bonds": 0}, "structure_from_the_learned_potentials": {"cell_angstrom": [10.5, 10.5, 29.0], "elements": "O Si O O O O Si O O O Si O O Si O O Si Si Si O O Si O O O Si Si O Si O O O Si O O Si Si O O Si O Si O Si O O O O Si Si O O Si O O Si O O Si O O O O O O O Si O O O Si O O O Hf O O O O O Hf O O Hf O O Hf O O O Hf O O O Hf O O O Hf O Hf O O O O O O O O O O O Hf O O Hf Hf Hf O O Hf O O Hf Hf Hf Hf Hf Hf Hf O O O Hf Hf Hf O O O O O O Hf O O O Sr Sr O O O Pb Sr O Sr O Pb O Pb Pb", "tags": "0100100010110011011101001011001101001001100010000001001000010111011011111122122211121122122121122121112221121222221121222221212221111111211112121111111111111111", "positions_angstrom": [[7.891, 5.193, 6.252], [9.322, 1.896, 10.505], [6.822, 0.282, 7.982], [1.609, 0.13, 7.933], [2.141, 1.113, 10.113], [0.536, 1.276, 5.811], [8.693, 3.921, 6.916], [8.406, 7.182, 7.954], [4.27, 8.804, 12.281], [0.491, 7.145, 7.846], [8.914, 4.667, 10.002], [7.869, 1.798, 9.784], [2.058, 3.404, 5.302], [9.74, 7.282, 8.892], [9.805, 6.03, 9.997], [7.312, 7.092, 11.275], [4.563, 2.6, 8.191], [2.671, 4.481, 14.188], [3.574, 5.268, 11.618], [7.376, 4.753, 10.486], [5.439, 8.671, 7.685], [8.086, 8.504, 10.964], [3.94, 5.146, 5.164], [1.858, 6.798, 5.573], [2.824, 6.611, 12.174], [4.308, 0.776, 5.862], [6.325, 5.952, 10.69], [9.43, 8.462, 9.971], [6.03, 9.64, 8.836], [7.02, 7.79, 5.779], [6.235, 10.378, 13.267], [4.004, 0.848, 11.92], [7.302, 1.797, 8.248], [6.978, 9.234, 10.05], [4.41, 7.724, 5.418], [0.564, 7.515, 6.25], [2.987, 8.118, 11.54], [9.622, 7.086, 5.622], [4.414, 2.258, 5.114], [3.814, 0.975, 10.325], [9.702, 1.009, 11.749], [1.221, 1.483, 8.735], [6.127, 2.892, 8.289], [3.434, 6.524, 5.9], [3.287, 5.236, 9.997], [3.928, 3.719, 7.236], [5.436, 10.142, 5.505], [4.317, 1.161, 7.454], [8.194, 6.815, 6.373], [3.628, 3.622, 5.647], [8.135, 2.38, 6.964], [5.206, 5.476, 11.784], [0.884, 2.815, 6.232], [3.536, 6.479, 7.509], [10.221, 1.538, 9.195], [1.424, 10.497, 6.311], [8.848, 4.271, 8.477], [2.868, 0.084, 5.574], [5.616, 8.594, 6.069], [9.608, 3.496, 10.874], [0.703, 9.109, 5.992], [1.605, 8.878, 11.889], [3.303, 7.826, 9.929], [4.718, 10.326, 9.622], [10.112, 3.799, 6.143], [4.138, 2.455, 9.733], [3.871, 6.514, 9.107], [1.507, 2.741, 7.748], [5.501, 6.41, 9.361], [8.567, 8.926, 12.441], [4.63, 10.237, 13.05], [2.523, 3.138, 15.127], [0.881, 1.687, 17.719], [4.012, 2.52, 17.639], [10.045, 0.59, 22.357], [8.298, 9.974, 22.07], [2.977, 0.723, 20.129], [6.546, 9.652, 23.882], [8.296, 7.25, 21.878], [8.293, 2.001, 21.871], [8.153, 4.921, 16.566], [9.979, 3.507, 16.306], [1.217, 5.233, 14.155], [4.795, 8.504, 23.459], [10.131, 6.063, 20.237], [8.407, 1.81, 18.824], [1.294, 8.506, 23.463], [1.294, 4.728, 22.073], [6.71, 8.927, 15.707], [4.794, 9.975, 22.068], [8.294, 3.251, 23.457], [8.792, 10.279, 17.48], [8.295, 4.725, 22.07], [8.402, 4.737, 18.618], [8.963, 1.838, 16.818], [3.046, 1.959, 23.826], [3.049, 7.21, 23.835], [6.783, 5.821, 20.27], [6.545, 5.839, 22.362], [7.384, 2.983, 16.476], [1.076, 1.796, 19.757], [10.142, 0.41, 20.273], [4.792, 4.727, 22.071], [6.542, 7.211, 23.83], [6.544, 1.959, 23.824], [7.069, 8.489, 18.966], [3.884, 5.347, 14.81], [4.791, 7.252, 21.875], [8.843, 6.812, 17.392], [4.792, 2.001, 21.87], [10.041, 1.958, 23.829], [1.294, 9.976, 22.07], [3.044, 0.59, 22.356], [1.291, 7.254, 21.88], [5.307, 0.207, 17.866], [8.326, 10.256, 19.483], [8.296, 8.504, 23.461], [2.179, 3.122, 17.145], [3.043, 9.652, 23.883], [1.291, 2.003, 21.873], [4.793, 3.251, 23.456], [10.046, 9.65, 23.886], [10.042, 7.208, 23.839], [9.74, 8.538, 17.071], [10.044, 5.841, 22.364], [1.236, 4.948, 19.602], [1.293, 3.254, 23.459], [6.546, 0.588, 22.355], [3.043, 5.842, 22.363], [7.91, 9.763, 14.285], [1.122, 8.386, 17.496], [10.312, 3.366, 20.024], [6.521, 0.486, 20.244], [8.035, 3.385, 19.984], [8.369, 6.785, 19.478], [4.856, 1.505, 19.427], [6.544, 4.4, 23.884], [6.058, 3.119, 19.625], [2.793, 5.969, 20.213], [9.54, 8.554, 19.323], [1.803, 5.089, 17.617], [10.044, 4.399, 23.886], [5.811, 8.845, 17.497], [3.043, 4.4, 23.886], [8.635, 5.431, 14.633], [3.066, 4.081, 12.592], [5.221, 1.646, 15.74], [1.52, 8.582, 19.884], [3.887, 0.037, 14.416], [4.291, 7.628, 17.67], [9.573, 8.684, 15.047], [2.564, 7.109, 16.338], [10.385, 7.215, 13.296], [8.551, 0.945, 15.025], [4.856, 5.265, 18.936], [6.317, 5.672, 16.595], [5.9, 6.384, 14.581], [2.382, 3.296, 19.386], [1.272, 0.533, 12.542], [9.962, 3.71, 14.055]]}, "structure_after_r2SCAN": {"cell_angstrom": [10.5, 10.5, 29.0], "elements": "O Si O O O O Si O O O Si O O Si O O Si Si Si O O Si O O O Si Si O Si O O O Si O O Si Si O O Si O Si O Si O O O O Si Si O O Si O O Si O O Si O O O O O O O Si O O O Si O O O Hf O O O O O Hf O O Hf O O Hf O O O Hf O O O Hf O O O Hf O Hf O O O O O O O O O O O Hf O O Hf Hf Hf O O Hf O O Hf Hf Hf Hf Hf Hf Hf O O O Hf Hf Hf O O O O O O Hf O O O Sr Sr O O O Pb Sr O Sr O Pb O Pb Pb", "tags": "0100100010110011011101001011001101001001100010000001001000010111011011111122122211121122122121122121112221121222221121222221212221111111211112121111111111111111", "positions_angstrom": [[7.891, 5.193, 6.252], [9.348, 1.874, 10.448], [6.822, 0.282, 7.982], [1.609, 0.13, 7.933], [2.124, 1.138, 10.096], [0.536, 1.276, 5.811], [8.693, 3.921, 6.916], [8.406, 7.182, 7.954], [4.259, 8.81, 12.244], [0.491, 7.145, 7.846], [8.955, 4.652, 9.998], [7.871, 1.809, 9.779], [2.058, 3.404, 5.302], [9.74, 7.282, 8.892], [9.81, 6.04, 10.008], [7.341, 7.067, 11.222], [4.563, 2.6, 8.191], [2.234, 4.297, 13.825], [3.574, 5.213, 11.508], [7.437, 4.714, 10.53], [5.439, 8.671, 7.685], [8.078, 8.486, 10.872], [3.94, 5.146, 5.164], [1.858, 6.798, 5.573], [2.907, 6.57, 12.118], [4.308, 0.776, 5.862], [6.352, 5.896, 10.684], [9.425, 8.493, 9.901], [6.03, 9.64, 8.836], [7.02, 7.79, 5.779], [6.289, 10.461, 12.908], [3.913, 0.842, 11.938], [7.302, 1.797, 8.248], [6.948, 9.206, 10.026], [4.41, 7.724, 5.418], [0.564, 7.515, 6.25], [3.005, 8.088, 11.493], [9.622, 7.086, 5.622], [4.414, 2.258, 5.114], [3.78, 0.986, 10.335], [9.726, 0.983, 11.684], [1.221, 1.483, 8.735], [6.127, 2.892, 8.289], [3.434, 6.524, 5.9], [3.295, 5.216, 9.898], [3.928, 3.719, 7.236], [5.436, 10.142, 5.505], [4.317, 1.161, 7.454], [8.194, 6.815, 6.373], [3.628, 3.622, 5.647], [8.135, 2.38, 6.964], [5.206, 5.37, 11.718], [0.884, 2.815, 6.232], [3.536, 6.479, 7.509], [10.196, 1.509, 9.115], [1.424, 10.497, 6.311], [8.848, 4.271, 8.477], [2.868, 0.084, 5.574], [5.616, 8.594, 6.069], [9.698, 3.467, 10.798], [0.703, 9.109, 5.992], [1.604, 8.817, 11.774], [3.376, 7.815, 9.89], [4.726, 10.354, 9.63], [10.112, 3.799, 6.143], [4.139, 2.458, 9.733], [3.922, 6.503, 9.08], [1.507, 2.741, 7.748], [5.554, 6.35, 9.33], [8.588, 8.983, 12.28], [4.704, 10.242, 12.964], [1.979, 2.906, 14.647], [0.375, 1.659, 17.244], [3.4, 2.765, 17.22], [9.386, 0.711, 21.829], [7.639, 10.095, 21.542], [2.351, 0.825, 19.606], [5.887, 9.773, 23.354], [7.637, 7.371, 21.35], [7.634, 2.122, 21.342], [7.742, 4.956, 16.093], [9.796, 3.625, 16.013], [0.826, 5.04, 13.573], [4.135, 8.625, 22.931], [9.448, 6.143, 19.721], [7.78, 1.871, 18.251], [0.635, 8.627, 22.934], [0.635, 4.848, 21.544], [6.677, 9.0, 15.276], [4.135, 10.096, 21.539], [7.635, 3.372, 22.928], [8.433, 10.366, 16.99], [7.636, 4.846, 21.542], [7.757, 4.825, 18.156], [8.752, 1.859, 16.413], [2.387, 2.08, 23.298], [2.39, 7.331, 23.307], [6.062, 6.053, 19.73], [5.886, 5.96, 21.833], [7.22, 2.986, 15.757], [0.473, 1.872, 19.28], [9.486, 0.549, 19.748], [4.133, 4.848, 21.543], [5.882, 7.332, 23.302], [5.885, 2.08, 23.296], [6.42, 8.67, 18.21], [3.278, 5.109, 14.752], [4.132, 7.372, 21.347], [8.32, 6.863, 16.917], [4.133, 2.122, 21.342], [9.382, 2.079, 23.301], [0.635, 10.097, 21.541], [2.385, 0.711, 21.827], [0.632, 7.374, 21.352], [4.824, 0.517, 17.289], [7.686, 10.348, 18.933], [7.637, 8.624, 22.933], [1.506, 3.269, 16.652], [2.384, 9.773, 23.354], [0.632, 2.124, 21.344], [4.134, 3.372, 22.928], [9.387, 9.771, 23.358], [9.383, 7.329, 23.31], [9.309, 8.552, 16.759], [9.385, 5.962, 21.836], [0.58, 5.105, 19.092], [0.634, 3.375, 22.93], [5.887, 0.709, 21.826], [2.384, 5.963, 21.835], [7.931, 9.885, 13.997], [0.698, 8.277, 17.195], [9.669, 3.444, 19.48], [5.89, 0.59, 19.726], [7.487, 3.4, 19.459], [7.674, 6.884, 18.966], [4.269, 1.651, 18.92], [5.885, 4.521, 23.356], [5.469, 3.228, 19.114], [2.156, 6.118, 19.675], [8.882, 8.638, 18.888], [1.25, 5.274, 17.111], [9.385, 4.52, 23.358], [5.283, 9.204, 16.68], [2.383, 4.521, 23.358], [8.383, 5.48, 14.234], [2.977, 3.982, 12.36], [4.823, 2.247, 15.393], [1.159, 8.693, 19.465], [4.151, -0.026, 14.445], [3.989, 7.689, 16.475], [9.479, 8.697, 14.744], [1.876, 7.064, 15.773], [10.019, 7.041, 13.06], [8.823, 1.035, 14.563], [4.26, 5.274, 18.356], [5.824, 5.375, 16.147], [5.043, 6.569, 14.55], [1.667, 3.436, 18.845], [1.172, 0.37, 12.642], [9.463, 3.572, 13.697]]}, "run_times": ["melt and quench of 2 cells with the learned potential PET-MAD, 64 runs (160 atoms): 3,573 to 6,079 s each on 4 vCPUs (AMD EPYC, Intel Xeon).", "r²SCAN relaxation, 128 runs (160 atoms): 104 to 586 s each on 16 vCPUs (AMD EPYC, Intel Xeon).", "HSE06 single point, 4 runs (160 atoms): 405 to 635 s each on 16 vCPUs (AMD EPYC)."]}